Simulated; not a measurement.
{"formula": "Ca6As2PBr3", "space_group": "C2/m", "property": "electric field gradients and quadrupole couplings", "method": {"name": "r²SCAN+rVV10", "program": "dft", "known_error": "In our tests on 74 crystals, 83 quadrupole couplings of various elements lay typically 10% from the measured ones, and within 25% four times in five, though small ones can be far off."}, "notes": ["The gradients are for atoms at rest. Vzz is the tensor's principal value of largest size. A coupling is the size of eQVzz/h, for the isotope's tabulated quadrupole moment Q (Stone, IAEA, INDC(NDS)-0833, 2021). A site's number counts its element's sites in the structure's order.", "The remaining notes are on the crystal's structure and ground state.", "The gap in r²SCAN+rVV10 is typically 20 to 30% too narrow, by our tests."], "structure": {"cell": {"a": 7.383, "b": 12.788, "c": 7.391, "beta": 109.43}, "sites": [["Ca", "4i", 0.259, 0, 0.7918], ["Ca", "8j", 0.2336, 0.1641, 0.2085], ["As", "4g", 0, 0.3332, 0], ["P", "2a", 0, 0, 0], ["Br", "2d", 0, 0.5, 0.5], ["Br", "4h", 0, 0.1657, 0.5]], "relaxed_in": "r²SCAN+rVV10", "starting_structure": "a calculated one from the Alexandria database"}, "values": {"sites": {"Ca1": {"Vzz_1e21_V_per_m2": 1.83, "asymmetry": 0.06, "isotope": "43Ca", "quadrupole_coupling_size_MHz": 1.8, "highest_NQR_line_MHz": 0.386}, "Ca2": {"Vzz_1e21_V_per_m2": 1.85, "asymmetry": 0.05, "isotope": "43Ca", "quadrupole_coupling_size_MHz": 1.83, "highest_NQR_line_MHz": 0.392}, "As": {"Vzz_1e21_V_per_m2": 3.8, "asymmetry": 0.0, "isotope": "75As", "quadrupole_coupling_size_MHz": 28.6, "highest_NQR_line_MHz": 14.3}, "P": {"Vzz_1e21_V_per_m2": 1.6, "asymmetry": 0.0}, "Br1": {"Vzz_1e21_V_per_m2": -2.74, "asymmetry": 0.28, "Vzz_axis": "at 55° to its shortest bond (to Ca)", "isotope": "79Br", "quadrupole_coupling_size_MHz": 20.4, "highest_NQR_line_MHz": 10.3}, "Br2": {"Vzz_1e21_V_per_m2": -2.68, "asymmetry": 0.09, "Vzz_axis": "at 48° to its shortest bond (to Ca)", "isotope": "79Br", "quadrupole_coupling_size_MHz": 20.0, "highest_NQR_line_MHz": 10.0}}}, "ground_state": {"method": "r²SCAN+rVV10", "program": "dft", "energy_above_hull_meV_per_atom": 7, "magnetic_order": "none"}, "notes_on_the_results": {"notes": ["By Löwdin's projections, Br1's p orbital along the axis of Vzz holds 1.83 electrons, and the two across it 1.83 each on average; Br2's p orbital along the axis of Vzz holds 1.82 electrons, and the two across it 1.83 each on average. These counts move charge from anions to cations, so they compare only between sites with like neighbours, and to about 0.03 electron. In our tests an imbalance of under 0.2 electron followed the gradient poorly."]}, "run_times": {"this_property": ["r²SCAN+rVV10 single point with electric field gradients (12 atoms, 5×5×5 k-mesh): 13 s on 16 vCPUs (Intel Xeon).", "r²SCAN+rVV10 single point (12 atoms, 5×5×5 k-mesh): 17 s on 16 vCPUs (Intel Xeon).", "Together these used 8.0 vCPU-minutes."]}}